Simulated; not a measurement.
{"formula": "CsCO2N5", "space_group": "C2/c", "property": "band gap", "method": {"name": "HSE06, without phonons or spin–orbit coupling, but for the values that name the coupling", "program": "dft"}, "notes": ["HSE06's band edges were sought on its k-mesh, at points where the ground state's bands lie at or near their edges, and where its own levels pointed to a narrower gap. So a place that symmetry doesn't fix is usually taken from those bands, and is only rough.", "Coordinates of k are in the reciprocal axes of the conventional cell."], "structure": {"cell": {"a": 16.128, "b": 4.892, "c": 14.894, "beta": 105.41}, "sites": [["Cs", "8f", 0.1164, 0.0553, 0.3916], ["C", "8f", 0.1352, 0.3239, 0.1341], ["O", "8f", 0.1946, 0.0403, 0.7231], ["O", "8f", 0.245, 0.072, 0.107], ["N", "8f", 0.0355, 0.4104, 0.6388], ["N", "8f", 0.0691, 0.3326, 0.57], ["N", "8f", 0.0767, 0.3715, 0.1807], ["N", "8f", 0.1326, 0.501, 0.0655], ["N", "8f", 0.1953, 0.1044, 0.1564]], "relaxed_in": "r²SCAN", "starting_structure": "a measured one from the Crystallography Open Database"}, "values": {"band_gap_eV": 4.27, "gap_type": "indirect, but nearly direct", "valence_top_at": "near k = (1, 0.2, 0)", "conduction_bottom_at": "near k = (0, 0.35, 0)", "least_direct_gap_eV": 4.3, "least_direct_gap_at": "near k = (0.33, 0.2, −0.33)", "band_gap_with_spin_orbit_eV": 4.26}, "ground_state": {"method": "r²SCAN", "program": "dft", "energy_above_hull_meV_per_atom": 614, "band_gap_eV": 3.16, "magnetic_order": "none"}, "notes_on_the_results": {"notes": ["The gap with spin–orbit coupling is HSE06's, less the 0.01 eV that the coupling takes from the gap in r²SCAN on this structure."], "on_the_method": {"known_error": "In our tests on crystals other than halides to which it gave 4 to 6 eV, HSE06 missed 14 measured band gaps by 0.4 eV on average, nearly always too narrow, and 28 edges of absorption by as much, either way."}}, "run_times": {"this_property": ["HSE06 single point with band energies (36 atoms, 15 k-points, bands at 8 k-points): 44 s on 16 vCPUs (AMD EPYC).", "r²SCAN+SOC single point with band energies (36 atoms, 25 k-points, with a search for the band edges over many further k-points): 24 s on 16 vCPUs (AMD EPYC).", "Together these used 18 vCPU-minutes.", "Of these, the runs added for a study of the band edges with spin–orbit coupling (methods run: r²SCAN+SOC) used 6.4 vCPU-minutes.", "A calculation may also rest on runs that weren't added for it."]}}